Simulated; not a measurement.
{"material": "amorphous Si₅₆Ge₂₅Zn₁₂Ti₇ oxide", "nominal_atomic_percent": {"Ge": 8.68, "O": 65.28, "Si": 19.44, "Ti": 2.43, "Zn": 4.17}, "how_its_cells_were_made": "The learned potential PET-MAD-S 1.6 cooled 6 melts of about 99 atoms (starting temperature 3900 to 4300 K) at 86 to 95 K/ps, with its pressure corrected to DFT's, to 45% of their starting temperature, and then to 300 K in a few ps. VASP, in r²SCAN+rVV10 without spin, then relaxed each glass's atoms and volume at 0 K. Springs kept the hot anions from pairing. So fast a quench leaves more disorder than a real glass has, and the composition may really crystallise or unmix.", "cell": "Number 6 of 6. One cell's values scatter about the glass's.", "atoms_in_the_cell": {"Ge": 9, "O": 67, "Si": 20, "Ti": 2, "Zn": 5}, "structure": {"method": "A learned potential's quench, last relaxed in r²SCAN+rVV10 by our DFT code.", "cubic_cell_side_angstrom": 11.469, "positions_angstrom": {"Ge": [[5.32, 9.52, 4.55], [7.24, 6.58, 7.75], [3.88, 8.55, 1.97], [6.37, 0.85, 5.81], [1.4, 2.37, 4.6], [8.08, 8.26, 10.23], [7.68, 6.04, 0.92], [1.88, 9.69, 8.95], [3.74, 2.79, 6.67]], "O": [[8.22, 5.27, 8.48], [7.41, 4.33, 4.42], [11.28, 4.59, 9.64], [2.2, 9.16, 5.67], [6.61, 5.04, 0.0], [8.32, 2.79, 7.56], [5.23, 0.76, 1.87], [9.19, 0.79, 11.45], [3.41, 6.82, 6.24], [0.14, 1.18, 4.66], [9.66, 3.21, 5.01], [6.93, 7.78, 9.0], [0.16, 9.63, 0.99], [2.49, 2.21, 3.33], [10.05, 9.37, 8.03], [2.14, 2.29, 6.2], [7.57, 7.67, 0.32], [4.28, 4.71, 10.22], [4.79, 7.1, 2.18], [2.46, 9.77, 10.63], [6.49, 8.45, 3.75], [10.23, 5.78, 4.9], [2.25, 5.11, 8.46], [0.1, 6.81, 0.15], [5.67, 5.9, 7.3], [7.28, 0.38, 7.25], [1.14, 10.14, 3.38], [9.48, 0.87, 8.88], [3.03, 8.7, 8.11], [11.19, 6.11, 2.57], [6.69, 0.4, 11.19], [8.26, 9.96, 10.46], [6.1, 11.04, 4.66], [4.81, 1.51, 6.17], [7.17, 6.16, 2.58], [9.3, 5.46, 0.81], [0.59, 8.6, 9.63], [8.02, 7.17, 6.35], [4.14, 4.29, 5.87], [11.3, 6.95, 7.84], [8.2, 10.64, 1.65], [8.57, 2.52, 2.68], [4.09, 0.47, 10.97], [9.33, 7.83, 3.5], [0.66, 3.94, 4.38], [0.36, 7.85, 4.44], [11.22, 2.12, 10.54], [9.62, 7.53, 9.85], [11.25, 4.25, 6.81], [0.14, 4.23, 0.72], [9.46, 11.15, 3.97], [3.92, 9.48, 3.47], [11.35, 0.63, 1.91], [2.35, 11.15, 1.36], [4.48, 9.63, 0.74], [3.7, 2.9, 8.4], [2.03, 3.39, 10.46], [7.54, 1.79, 5.01], [9.85, 0.65, 6.49], [5.4, 6.26, 4.64], [1.29, 11.14, 8.32], [2.33, 8.03, 1.37], [6.42, 3.54, 9.28], [8.84, 3.13, 10.08], [11.32, 10.24, 5.63], [4.79, 9.05, 6.14], [5.37, 2.7, 0.07]], "Si": [[0.45, 3.57, 10.74], [5.96, 6.94, 3.29], [0.8, 10.84, 1.94], [3.07, 4.04, 9.38], [10.63, 6.98, 3.81], [8.04, 11.08, 0.14], [9.68, 1.75, 10.27], [8.25, 3.0, 4.16], [5.68, 4.01, 10.65], [4.68, 5.8, 6.03], [3.37, 10.68, 0.17], [8.66, 1.21, 7.47], [5.39, 1.11, 0.32], [0.89, 9.33, 4.75], [10.66, 8.12, 8.76], [10.52, 0.1, 5.08], [10.88, 5.64, 1.07], [10.81, 4.28, 5.25], [3.33, 8.41, 6.53], [7.96, 3.73, 8.84]], "Ti": [[1.03, 8.34, 0.15], [0.45, 5.28, 8.12]], "Zn": [[8.69, 9.54, 3.1], [10.94, 10.99, 7.87], [3.72, 1.15, 2.69], [9.52, 0.96, 2.31], [8.14, 5.86, 5.07]]}}, "density": {"method": "The volume that VASP's r²SCAN+rVV10 gave after the learned potential's quench.", "known_error": "It was 4% from the measured density (root mean square) in 45 oxide glasses and dense films.", "g_per_cm3": 2.98}, "thermal_conductivity": {"method": "Calculated by the harmonic theory of Allen and Feldman, in r²SCAN+rVV10 without spin, by our plane-wave PAW DFT code. That relaxed the cell's atoms again at its volume, to 0.003 eV/Å, and found its force constants by perturbation theory, at 500 eV and Γ. They were interpolated to 4×4×4 wavevectors, with the long-ranged forces of the Born charges. A mode's diffusivity sums its couplings to the others by the heat flux, and we gave that sum's delta function a Gaussian's standard deviation of 1.3 meV, which is four spacings of the lower half of the modes. The modes have Bose–Einstein statistics, and the structure is frozen at every temperature. Anharmonicity, the long free paths of sound waves, any electrons' heat and a film's interfaces are left out.", "known_error": "It usually reads low, and it failed its check on films. For about 55 bulk oxide glasses at room temperature, it gave a median 0.8 of the measured value, and 0.65 to 1.1 for eight in ten. About a quarter of those were measured as diffusivities, which we multiplied by our own heat capacities. For 19 oxide and nitride films the median was 0.8 too, but that range was 0.5 to 1.6, and it predicted the changes between one laboratory's films no better than assuming none. In–Zn and In–Ga–Zn oxides read 0.45 to 0.75, and no oxide of Hf or Zr could be checked. Other temperatures are nearly unchecked, and the cold values can be much lower still, as Si₃N₄'s was at 100 K.", "cautions": ["Some of these results are doubtful; see the notes after them."], "at_300_k_w_per_m_k": 0.727, "along_x_y_and_z_at_300_k_w_per_m_k": [0.785, 0.739, 0.657], "by_temperature_w_per_m_k": {"100 K": 0.428, "150 K": 0.554, "200 K": 0.632, "250 K": 0.686, "300 K": 0.727, "400 K": 0.783, "500 K": 0.819, "600 K": 0.843}, "notes_on_the_results": {"cautions": ["In this cell, some interpolated modes away from Γ are imaginary, and are left out."]}}, "dielectric_response": {"method": "Perturbation theory in r²SCAN+rVV10 by our DFT code, on a shifted 2×2×2 mesh, with the ions' part from the harmonic modes at Γ. One soft mode can dominate that part in a cell.", "known_error": "These weren't themselves checked against measurements. In 356 oxide cells both constants were a median 2% above those of a method in VASP, whose static constant erred by about 25% against measured oxides. That one was 1.6 to 1.8 times too high for five of nine films with much La or Zr, and only 0.4 to 0.6 of the four highest measured constants, those of Nb₂O₅, SrTa₂O₆, LaLuO₃ and a bismuth borate.", "electronic_dielectric_constant": 2.51, "static_dielectric_constant": 6.03, "mean_born_charges_e": {"Ge": 3.28, "O": -1.68, "Si": 3.32, "Ti": 3.58, "Zn": 1.96}}, "run_times": ["r²SCAN+rVV10 relaxation, perturbation theory with a field and Allen–Feldman sums in our DFT code (103 atoms): 605 s on 16 vCPUs (AMD EPYC)."]}